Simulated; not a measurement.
{"formula": "SrV2F12", "space_group": "P-4m2", "property": "Raman spectrum", "method": {"name": "harmonic modes at Γ, from force constants by displacements in r²SCAN+rVV10, and Born charges and Raman tensors by perturbation theory in r²SCAN, with Placzek's formula for a powder's areas at 532 nm and 300 K, off resonance", "program": "The DFT code, with our own scripts for the modes, their symmetries and their areas", "known_error": "In our tests on 40 insulators, half of 110 measured Raman lines were met within 1.4%, and nine in ten within 7%; none of those crystals had an imaginary mode at Γ."}, "notes": ["Strongest means of largest area. Widths aren't calculated, and a narrow line may stand taller.", "A mode whose frequency is imaginary or zero has no Raman strength.", "Only a few kinds of bond are examined in naming a mode's motion, so it may also stretch others.", "A negative frequency is an imaginary one.", "Stability away from Γ wasn't calculated.", "The remaining notes are on the crystal's structure and ground state.", "The gap of a halide in r²SCAN+rVV10 is typically 25 to 35% too narrow, by our tests."], "caution": "Some of these results are doubtful; see the notes after them.", "values": {"lines_allowed_by_symmetry": 27, "strongest_line_cm-1": null, "strongest_line_percent_of_area": null, "strongest_line_efficiency_1e-9_per_cm_per_sr": null, "total_efficiency_1e-9_per_cm_per_sr": null, "lines": [{"frequency_cm-1": -49, "symmetry": "B1", "area_percent_of_strongest": null, "kinetic_energy_and_motion": "F 100%; turns VF₆ groups"}, {"frequency_cm-1": -32, "symmetry": "E", "area_percent_of_strongest": null, "kinetic_energy_and_motion": "F 99%; turns VF₆ groups"}, {"frequency_cm-1": 45, "symmetry": "E", "area_percent_of_strongest": null, "kinetic_energy_and_motion": "F 53%, V 29%, Sr 18%; shifts VF₆ groups"}, {"frequency_cm-1": 82, "symmetry": "E", "area_percent_of_strongest": null, "kinetic_energy_and_motion": "F 91%; turns VF₆ groups"}, {"frequency_cm-1": 100, "symmetry": "A1", "area_percent_of_strongest": null, "kinetic_energy_and_motion": "F 63%, V 37%; shifts VF₆ groups"}, {"frequency_cm-1": 120, "symmetry": "E", "area_percent_of_strongest": null, "kinetic_energy_and_motion": "Sr 53%, F 41%"}, {"frequency_cm-1": 149, "symmetry": "B2", "area_percent_of_strongest": null, "kinetic_energy_and_motion": "Sr 78%"}, {"frequency_cm-1": 156, "symmetry": "E", "area_percent_of_strongest": null, "kinetic_energy_and_motion": "F 100%; bends VF₆ groups"}, {"frequency_cm-1": 173, "symmetry": "B1", "area_percent_of_strongest": null, "kinetic_energy_and_motion": "F 100%; bends VF₆ groups"}, {"frequency_cm-1": 188, "symmetry": "E", "area_percent_of_strongest": null, "kinetic_energy_and_motion": "F 99%; bends VF₆ groups"}, {"frequency_cm-1": 285, "symmetry": "E", "area_percent_of_strongest": null, "kinetic_energy_and_motion": "F 81%, V 18%; bends VF₆ groups"}, {"frequency_cm-1": 302, "symmetry": "E", "area_percent_of_strongest": null, "kinetic_energy_and_motion": "F 79%, V 20%; bends VF₆ groups"}, {"frequency_cm-1": 307, "symmetry": "B2", "area_percent_of_strongest": null, "kinetic_energy_and_motion": "F 67%, V 32%; bends VF₆ groups"}, {"frequency_cm-1": 325, "symmetry": "A1", "area_percent_of_strongest": null, "kinetic_energy_and_motion": "F 79%, V 21%; bends VF₆ groups"}, {"frequency_cm-1": 334, "symmetry": "E", "area_percent_of_strongest": null, "kinetic_energy_and_motion": "F 91%; bends VF₆ groups"}, {"frequency_cm-1": 360, "symmetry": "B2", "area_percent_of_strongest": null, "kinetic_energy_and_motion": "F 99%; bends VF₆ groups"}, {"frequency_cm-1": 365, "symmetry": "E", "area_percent_of_strongest": null, "kinetic_energy_and_motion": "F 87%; bends VF₆ groups"}, {"frequency_cm-1": 366, "symmetry": "A1", "area_percent_of_strongest": null, "kinetic_energy_and_motion": "F 98%; bends VF₆ groups"}, {"frequency_cm-1": 450, "symmetry": "A1", "area_percent_of_strongest": null, "kinetic_energy_and_motion": "F 96%; stretches V–F antisymmetrically"}, {"frequency_cm-1": 471, "symmetry": "B2", "area_percent_of_strongest": null, "kinetic_energy_and_motion": "F 95%; stretches V–F antisymmetrically"}, {"frequency_cm-1": 551, "symmetry": "B1", "area_percent_of_strongest": null, "kinetic_energy_and_motion": "F 100%; stretches V–F antisymmetrically"}, {"frequency_cm-1": 678, "symmetry": "B2", "area_percent_of_strongest": null, "kinetic_energy_and_motion": "F 98%; stretches V–F"}, {"frequency_cm-1": 681, "symmetry": "A1", "area_percent_of_strongest": null, "kinetic_energy_and_motion": "F 97%; stretches V–F symmetrically"}, {"frequency_cm-1": 685, "symmetry": "E", "area_percent_of_strongest": null, "kinetic_energy_and_motion": "F 63%, V 37%; stretches V–F antisymmetrically"}, {"frequency_cm-1": 698, "symmetry": "E", "area_percent_of_strongest": null, "kinetic_energy_and_motion": "F 60%, V 39%; stretches V–F antisymmetrically"}, {"frequency_cm-1": 768, "symmetry": "B2", "area_percent_of_strongest": null, "kinetic_energy_and_motion": "F 72%, V 27%; stretches V–F antisymmetrically"}, {"frequency_cm-1": 790, "symmetry": "A1", "area_percent_of_strongest": null, "kinetic_energy_and_motion": "F 66%, V 34%; stretches V–F antisymmetrically"}], "optical_modes_by_where_symmetry_allows_them": {"Raman": "6A1 + 3B1", "Raman and infrared": "6B2 + 12E", "neither Raman nor infrared": "3A2"}, "mean_electronic_permittivity": 2.32}, "structure": {"cell": {"a": 5.224, "c": 8.033}, "sites": [["Sr", "1a", 0, 0, 0], ["V", "2g", 0, 0.5, 0.2717], ["F", "2g", 0, 0.5, 0.033], ["F", "2g", 0, 0.5, 0.4843], ["F", "8l", 0.2343, 0.2582, 0.2469]], "relaxed_in": "r²SCAN+rVV10", "starting_structure": "a calculated one, made by putting other elements into a structure from the Materials Project or the Crystallography Open Database and relaxing it with the learned potential PET-OMat"}, "ground_state": {"method": "r²SCAN+rVV10", "program": "dft", "energy_above_hull_meV_per_atom": 55, "magnetic_order": "none"}, "notes_on_the_results": {"notes": ["Its lines under 50 cm⁻¹ aren't counted among the strongest, in the shares or in the efficiencies. They lie close to the laser's own line, and their areas go nearly as the inverse square of an unsure frequency. As calculated, and in percent of the strongest line above 50 cm⁻¹, the area is 7 at 45 cm⁻¹.", "By the unsettled areas, the line of largest area above 50 cm⁻¹, at 681 cm⁻¹ and of symmetry A1, has an efficiency of 130 × 10⁻⁹ per cm and steradian, and 42% of the area of all the transverse lines above 50 cm⁻¹. Together, they have 308 × 10⁻⁹ per cm and steradian.", "No strongest line or area counts as a value, since the structure is unstable as calculated.", "In the vibration at 681 cm⁻¹, with the largest move of an atom taken as 0.1 Å, the first-order changes of length include +0.02 to +0.10 Å for V–F (1.71 to 1.92 Å long, and changing most at 1.77).", "For the three strongest lines above 50 cm⁻¹ by the unsettled areas, the sites with at least 15% of the kinetic energy are: F3 (87%) in the A1 line at 681 cm⁻¹; F3 (98%) in the B2 line at 360 cm⁻¹; F2 (65%) and V (34%) in the A1 line at 790 cm⁻¹. An element's sites are numbered in the structure's order.", "An imaginary frequency means that in r²SCAN+rVV10 the crystal would distort along that vibration. Moving the atoms along the vibration at 52i cm⁻¹ would lower the space group to P-4.", "Polar modes are given at their transverse frequencies, with only the Raman area that is scattered within about 15 cm⁻¹ of those. Their longitudinal and oblique waves scatter at other frequencies, up to 825 cm⁻¹, and are left out of the lines, the total and the shares.", "An imaginary mode, A2 at 52i cm⁻¹, isn't Raman-active, and so isn't among the lines.", "The remaining notes are on the crystal's structure and ground state.", "The crystal lies 55 meV per atom above another structure of this formula, one built by analogy with a form of MgCr₂F₁₂, in space group P-1."]}, "run_times": {"this_property": ["r²SCAN+rVV10 finite-difference Γ-point phonons with their ground state (15 atoms, 36 k-points): 36 s on 16 vCPUs (AMD EPYC).", "r²SCAN DFPT permittivity and Born charges with their ground state (15 atoms, 36 k-points, further k-points of its own for the field's response): 30 s on 4 vCPUs (AMD EPYC).", "r²SCAN DFPT Raman tensors and χ⁽²⁾ with their ground state (15 atoms, 18 k-points, 48-point k-mesh for the density and further k-points of its own for the field's response): 44 s on 16 vCPUs (AMD EPYC).", "Together these used 23 vCPU-minutes."]}}